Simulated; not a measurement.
{"formula": "K8Tl11", "space_group": "R-3c", "property": "Bader charges", "method": {"name": "r²SCAN, with Bader's analysis of the density", "program": "our DFT code", "known_error": "In our tests on over 100 crystals, our DFT code's and VASP's mean charges of an element differed by 0.01 e in the median, and by about 0.3 e at most, in perchlorates, where our DFT code's match a calculation with all the electrons."}, "notes": ["Sites are numbered by element in the order of the structure's list, and are given only where an element's atoms differ by 0.05 e or more.", "A Bader charge is not an oxidation state: in a salt it's usually smaller, and in an alloy it also counts how the atoms share the space.", "Our own script averages the atoms' charges, and gives any maximum of the density on a bond between two like atoms of a non-metal or metalloid to those atoms.", "Electrons between the atoms, as in an electride, count as an atom's unless the density has a maximum there.", "The values leave out spin–orbit coupling."], "values": {"mean_charges_e": {"K": 0.73, "Tl": -0.53}, "charges_of_unlike_sites_e": {"Tl1": -0.59, "Tl2": -0.43, "Tl3": -0.56}, "mean_basin_volumes_Å3": {"K": 28.0, "Tl": 47.8}}, "structure": {"cell": {"a": 10.074, "c": 51.176}, "sites": [["K", "12c", 0, 0, 0.079], ["K", "36f", 0.0286, 0.2974, 0.1448], ["Tl", "12c", 0, 0, 0.198], ["Tl", "18e", 0.7821, 0, 0.25], ["Tl", "36f", 0.0098, 0.3015, 0.2185]], "relaxed_in": "r²SCAN", "starting_structure": "a calculated one from the Materials Project"}, "ground_state": {"method": "r²SCAN", "program": "our DFT code", "energy_above_hull_meV_per_atom": 0, "magnetic_order": "none"}, "notes_on_the_results": {"notes": ["The remaining notes are on the crystal's structure and ground state.", "Spin–orbit coupling takes the ground state's density of states at the Fermi level from 0.32 to 0.46 per eV per atom."]}, "run_times": {"this_property": ["Our DFT code, r²SCAN single point with Bader charges (38 atoms, 64 k-points): 43 s on 16 vCPUs (Intel Xeon)."]}}